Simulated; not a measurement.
{"formula": "Rb3HoY2Se6", "space_group": "C2/m", "property": "band gap", "method": {"name": "HSE06, without phonons or spin–orbit coupling", "program": "our DFT code", "known_error": "In our tests on six semiconductors with 4f electrons in the core, HSE06's gap was narrower than the measured one, mostly an edge of absorption, by 0.35 eV on average and by up to 0.6."}, "notes": ["HSE06's band edges were sought on its k-mesh, at points where the ground state's bands lie at or near their edges, and where its own levels pointed to a narrower gap. So a place that symmetry doesn't fix is usually taken from those bands, and is only rough.", "Real 4f levels can lie within the gap, and absorb light below it.", "Coordinates of k are in the reciprocal axes of the conventional cell.", "The remaining notes are on the crystal's structure and ground state.", "Ho is calculated as trivalent, with its 4f electrons held in the core, so their moment and levels are left out. Its PAW file is pslibrary's, regenerated with an added f projector that was set by agreement with VASP."], "structure": {"cell": {"a": 7.257, "b": 12.569, "c": 8.256, "beta": 107.04}, "sites": [["Rb", "2a", 0, 0, 0], ["Rb", "4g", 0, 0.333, 0], ["Ho", "2d", 0, 0.5, 0.5], ["Y", "4h", 0, 0.1666, 0.5], ["Se", "4i", 0.2343, 0, 0.6974], ["Se", "8j", 0.2315, 0.3342, 0.6972]], "relaxed_in": "r²SCAN+rVV10", "starting_structure": "a calculated one from the Alexandria database"}, "values": {"band_gap_eV": 2.75, "gap_type": "indirect", "valence_top_at": "Γ", "conduction_bottom_at": "zone-boundary point k = (0.5, 0.5, −0.5)", "least_direct_gap_eV": 3.27, "least_direct_gap_at": "near k = (0, 0.89, 0)"}, "ground_state": {"method": "r²SCAN+rVV10", "program": "our DFT code", "energy_above_hull_meV_per_atom": 0, "band_gap_eV": 2.27, "magnetic_order_without_4f_moments": "none"}, "run_times": {"this_property": ["Our DFT code, HSE06 single point with band energies (12 atoms, 30 k-points, bands at 6 k-points): 5.0 min on 16 vCPUs (Intel Xeon)."]}}